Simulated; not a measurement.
{"formula": "RbBH4", "space_group": "F-43m", "property": "the elastic constants, and the bulk, shear and Young's moduli", "method": {"name": "small strains, starting from the crystal as relaxed in PBEsol", "program": "our DFT code", "run_in": "PBEsol", "as_run": ["Our DFT code strained the relaxed crystal, in PBEsol."], "in_general": "The cell is strained slightly along each independent direction, its atoms are relaxed, and the elastic constants are read from the stresses, in the ground state's own method and magnetic order. The moduli are Hill's means for a dense polycrystal at 0 K. They say how a perfect crystal gives at first, and nothing of when it yields or breaks. Our DFT code, VASP or ABINIT gives the forces and stresses, and our own scripts fit the constants to them. Outside our DFT code they also relax the atoms, and they correct VASP's stress for its cutoff.", "caveats": ["At room temperature it is cubic, with its BH₄ ions oriented at random. This is an ordered cubic model, in which they all have the same orientation."]}, "notes": ["Our DFT code strained the relaxed crystal, in PBEsol."], "structure": {"cell": {"a": 6.853}, "sites": [["Rb", "4a", 0, 0, 0], ["B", "4b", 0.5, 0.5, 0.5], ["H", "16e", 0.396, 0.396, 0.396]], "relaxed_in": "PBEsol", "starting_structure": "a calculated one from the Materials Project"}, "values": {"bulk_modulus_in_GPa": 14, "shear_modulus_in_GPa": 8, "Young's_modulus_in_GPa": 21}, "notes_on_the_results": {"notes": ["Elastic constants in GPa (atoms relaxed under strains of about 1%): C₁₁ = 34.1, C₁₂ = 4.3, C₄₄ = 5.6.", "A polycrystal, by Hill's mean: bulk modulus 14.2 GPa, shear modulus 8.4 GPa, Young's modulus 21.0 GPa, Poisson's ratio 0.25."]}, "run_times": {"this_calculation": ["Our DFT code, PBEsol relaxation in a fixed cell for the elastic constants, 2 runs (6 atoms, 6×6×6 k-mesh, 4 steps): 15 s each on 4 vCPUs (Intel Xeon)."]}}